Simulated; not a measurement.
{"formula": "SnS2", "space_group": "Fd-3m", "property": "dielectric response", "method": {"name": "r²SCAN perturbation theory, at 0 K", "program": "dft", "known_error": "In our tests against measurements, in r²SCAN, electronic permittivities of main-group and closed-shell compounds were typically 4% too high (65 crystals), and static ones under 20 were 4% off (85, mostly measured at room temperature)."}, "notes": ["The indices and the reflectance, at normal incidence, hold well below the gap and above the vibrations, and the polarisability is by Clausius and Mossotti's relation.", "Tensors have x along a and y in the plane of a and b, and a Born tensor is that of the atom at its site's listed position, with a row for each direction of the field.", "The listed frequencies are harmonic, at Γ and transverse, with each degenerate set given once. Stability away from Γ wasn't calculated.", "The values leave out spin–orbit coupling.", "The remaining notes are on the crystal's structure and ground state.", "The gap in r²SCAN is typically 20 to 30% too narrow, by our tests."], "caution": "Some of these results are doubtful; see the notes after them.", "values": {"static_permittivity": 12.6, "electronic_permittivity": 6.37, "ionic_permittivity": 6.2, "refractive_index": 2.52, "principal_refractive_indices": [2.525, 2.525, 2.525], "birefringence": 0.0, "reflectance_below_the_gap": 0.187, "electronic_polarisability_Å3_per_formula_unit": 10.9, "static_permittivity_tensor": [[12.6, 0, 0], [0, 12.6, 0], [0, 0, 12.6]], "electronic_permittivity_tensor": [[6.37, 0, 0], [0, 6.37, 0], [0, 0, 6.37]], "born_charges_e": [{"site": "Sn", "mean": 3.75, "tensor": [[3.75, 1.16, 1.16], [1.16, 3.75, 1.16], [1.16, 1.16, 3.75]]}, {"site": "S", "mean": -1.87, "tensor": [[-1.87, 0.34, 0.34], [0.34, -1.87, 0.34], [0.34, 0.34, -1.87]]}], "infrared_active_frequencies_cm-1": [134, 233, 319], "permittivity_that_each_adds": [2.51, 3.41, 0.28], "other_optical_frequencies_cm-1": [64, 108, 179, 205, 216, 237, 248, 291, 305, 320, 322], "highest_polar_longitudinal_frequency_cm-1": 336}, "measured": ["Measured on SnS2 (P-3m1): electronic permittivity 5.7 (along c).", "Measured on SnS2 (P-3m1): electronic permittivity 7.6 (in the basal plane).", "Measured on SnS2 (P-3m1): electronic permittivity 5.7 (along c, infrared reflectivity).", "Measured on SnS2 (P-3m1): highest zone-centre phonon 339 cm⁻¹ (single crystal, room-temperature far-infrared reflectivity).", "Measured on SnS2 (P-3m1): refractive index 2.16 (at 589 nm, least principal value).", "Measured on SnS2 (P-3m1): refractive index 2.85 (at 589 nm, middle principal value).", "Measured on SnS2 (P-3m1): refractive index 2.85 (in the basal plane).", "Measured on SnS2 (CdI2 type, P-3m1): size of the birefringence 0.69 (single crystal, at 690 nm).", "Measured on SnS2 (P-3m1): static permittivity 17.8 (in the basal plane).", "Measured on SnS2 (P-3m1): static permittivity 6.2 (along c)."], "structure": {"origin_choice": 2, "cell": {"a": 10.44}, "sites": [["Sn", "16c", 0, 0, 0], ["S", "32e", 0.2469, 0.2469, 0.2469]], "relaxed_in": "r²SCAN", "starting_structure": "a calculated one from the Materials Project"}, "ground_state": {"method": "r²SCAN", "program": "dft", "energy_above_hull_meV_per_atom": 0, "magnetic_order": "none"}, "notes_on_the_results": {"notes": ["The k-mesh may be coarse for the vibrations. It wasn't refined further, since a small error in their forces would change the static permittivity by under 4%.", "Of the 6.20 that the ions add to the mean permittivity, 3.41 comes from the vibration at 233 cm⁻¹ (kinetic energy 81% S and 19% Sn) and 2.51 from that at 134 cm⁻¹ (80% Sn and 20% S). The polar vibrations' mean frequency, weighted by what each adds and taken over inverse squares, is 174 cm⁻¹.", "The lowest optical vibration's kinetic energy is 82% Sn and 18% S, and the highest one's 100% S.", "The structure's symmetry forbids piezoelectricity."]}, "run_times": {"this_property": ["r²SCAN DFPT Γ-point phonons, permittivity and Born charges with their ground state (12 atoms, 4×4×4 k-mesh, 4×4×4 k-mesh for the field's response in a reduced basis): 2.1 min on 16 vCPUs (AMD EPYC)."]}}